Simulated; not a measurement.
{"series": "Core levels after adsorption of the compounds SiX4 on bare Cu(111)", "what_changes": "the ligands", "about": "These values are gathered from the members' own records, and the series may have further members that aren't given here. A pair of members is compared in the methods that have both. The methods disagree on it if two put it in opposite orders, each by more than any stated margin, and it's otherwise too close to tell if one is within that margin. Signs are counted likewise. A percentage is null where the mean size is within the margin. Agreement between methods doesn't show that they're right.", "quantities": [{"quantity": "Si 2p3/2 binding energy from the Fermi level, in eV", "methods_and_checks": ["Plane-wave PAW DFT in VASP 6.6.1, as the difference of total energies with and without a core hole, corrected on a surface for the hole's periodic images. Each functional takes the same structure, which r²SCAN+rVV10 in our DFT code relaxed, mostly from a learned potential's proposal. Each element's binding energies are tied to one measured line, so the functionals' agreement on their size shows little, and it's their changes between members that test them. The runs have a frozen core, and on our test molecules r²SCAN's 2p shifts of Al, Si, P and S were on average 6 to 7% larger than all-electron PySCF's, by up to 0.6 eV, and some metals' were off by as large a share or more. A small shift whose initial- and final-state parts nearly cancel can be off by a larger one. A member with unlike atoms of an element gives the sort that its note names. Unless the quantity names an element, that atom can be of another element from one member to the next, as the one that binds comes first. Outside metals each face has its own zero, its vacuum level, so a change of binding energy between faces includes that of their potentials, and spectra wouldn't show it as it stands. Members can differ in their site and coverage, and their own records have the known errors."], "members": [{"member": "SiH4", "note": "2p3/2 of Si in SiH4, bonded to 4 H, and to 2 Cu of the surface; its sort is unchecked against measurements", "r²SCAN": 100.1, "RPBE": 100.13, "PBEsol": 100.12}, {"member": "Si(OMe)4", "note": "2p3/2 of Si in Si(OMe)4, bonded to 4 O; its own record has a doubt; its sort is unchecked against measurements. With a hole in every cell the work function is under 2 eV, so the species probably draws too many electrons.", "r²SCAN": 103.02, "RPBE": 102.9, "PBEsol": 102.71}, {"member": "Si(OEt)4", "note": "2p3/2 of Si in Si(OEt)4, bonded to 4 O; its sort is unchecked against measurements", "r²SCAN": 103.05, "RPBE": 102.91, "PBEsol": 102.74}], "agreement": {"margin": 0.1, "all methods": {"on_each_member's_sign": {"agree": 3, "disagree": 0}, "on_each_pair's_order": {"agree": 2, "disagree": 0, "too_close_to_tell": 1}}, "RPBE against r²SCAN": {"on_each_member's_sign": {"agree": 3, "disagree": 0}, "on_each_pair's_order": {"agree": 2, "disagree": 0, "too_close_to_tell": 1}, "mean_difference": -0.0767, "mean_absolute_difference_as_percent_of_the_mean_size": 0.1, "mean_absolute_difference_in_changes_between_members_as_percent_of_their_mean_size": 5.8}, "PBEsol against r²SCAN": {"on_each_member's_sign": {"agree": 3, "disagree": 0}, "on_each_pair's_order": {"agree": 2, "disagree": 0, "too_close_to_tell": 1}, "mean_difference": -0.2, "mean_absolute_difference_as_percent_of_the_mean_size": 0.2, "mean_absolute_difference_in_changes_between_members_as_percent_of_their_mean_size": 11.2}}}, {"quantity": "shift of the named atom's line from the free molecule's, in eV", "methods_and_checks": ["Plane-wave PAW DFT in VASP 6.6.1, as the difference of total energies with and without a core hole, corrected on a surface for the hole's periodic images. Each functional takes the same structure, which r²SCAN+rVV10 in our DFT code relaxed, mostly from a learned potential's proposal. Each element's binding energies are tied to one measured line, so the functionals' agreement on their size shows little, and it's their changes between members that test them. The runs have a frozen core, and on our test molecules r²SCAN's 2p shifts of Al, Si, P and S were on average 6 to 7% larger than all-electron PySCF's, by up to 0.6 eV, and some metals' were off by as large a share or more. A small shift whose initial- and final-state parts nearly cancel can be off by a larger one. A member with unlike atoms of an element gives the sort that its note names. Unless the quantity names an element, that atom can be of another element from one member to the next, as the one that binds comes first. Outside metals each face has its own zero, its vacuum level, so a change of binding energy between faces includes that of their potentials, and spectra wouldn't show it as it stands. Members can differ in their site and coverage, and their own records have the known errors."], "members": [{"member": "SiH4", "note": "2p3/2 of Si in SiH4, bonded to 4 H, and to 2 Cu of the surface; counted from free SiH4's Si bonded to 4 H; its sort is unchecked against measurements", "r²SCAN": -2.14, "RPBE": -2.36, "PBEsol": -2.06}, {"member": "Si(OMe)4", "note": "2p3/2 of Si in Si(OMe)4, bonded to 4 O; counted from free Si(OMe)4's Si bonded to 4 O; its own record has a doubt; its sort is unchecked against measurements. With a hole in every cell the work function is under 2 eV, so the species probably draws too many electrons.", "r²SCAN": 0.12, "RPBE": -0.05, "PBEsol": 0.03}, {"member": "Si(OEt)4", "note": "2p3/2 of Si in Si(OEt)4, bonded to 4 O; counted from free Si(OEt)4's Si bonded to 4 O; its sort is unchecked against measurements", "r²SCAN": 0.4, "RPBE": 0.21, "PBEsol": 0.31}], "agreement": {"margin": 0.1, "all methods": {"on_each_member's_sign": {"agree": 2, "disagree": 0, "too_close_to_tell": 1}, "on_each_pair's_order": {"agree": 3, "disagree": 0}}, "RPBE against r²SCAN": {"on_each_member's_sign": {"agree": 2, "disagree": 0, "too_close_to_tell": 1}, "on_each_pair's_order": {"agree": 3, "disagree": 0}, "mean_difference": -0.193, "mean_absolute_difference_as_percent_of_the_mean_size": 21.8, "mean_absolute_difference_in_changes_between_members_as_percent_of_their_mean_size": 2.0}, "PBEsol against r²SCAN": {"on_each_member's_sign": {"agree": 2, "disagree": 0, "too_close_to_tell": 1}, "on_each_pair's_order": {"agree": 3, "disagree": 0}, "mean_difference": -0.0333, "mean_absolute_difference_as_percent_of_the_mean_size": 9.8, "mean_absolute_difference_in_changes_between_members_as_percent_of_their_mean_size": 6.7}}}, {"quantity": "shift from the substrate's own line, of a surface atom that the species has changed, in eV", "methods_and_checks": ["Plane-wave PAW DFT in VASP 6.6.1, as the difference of total energies with and without a core hole, corrected on a surface for the hole's periodic images. Each functional takes the same structure, which r²SCAN+rVV10 in our DFT code relaxed, mostly from a learned potential's proposal. Each element's binding energies are tied to one measured line, so the functionals' agreement on their size shows little, and it's their changes between members that test them. The runs have a frozen core, and on our test molecules r²SCAN's 2p shifts of Al, Si, P and S were on average 6 to 7% larger than all-electron PySCF's, by up to 0.6 eV, and some metals' were off by as large a share or more. A small shift whose initial- and final-state parts nearly cancel can be off by a larger one. A member with unlike atoms of an element gives the sort that its note names. Unless the quantity names an element, that atom can be of another element from one member to the next, as the one that binds comes first. Outside metals each face has its own zero, its vacuum level, so a change of binding energy between faces includes that of their potentials, and spectra wouldn't show it as it stands. Members can differ in their site and coverage, and their own records have the known errors."], "members": [{"member": "SiH4", "note": "2p3/2 of surface Cu bonded to H and 9 Cu, and to Si of the species; its sort is unchecked against measurements", "r²SCAN": 0.53, "RPBE": 0.52, "PBEsol": 0.54}, {"member": "Si(OMe)4", "note": "2p3/2 of surface Cu bonded to 9 Cu, and to O of the species; its sort is unchecked against measurements", "r²SCAN": -0.34, "RPBE": -0.35, "PBEsol": -0.36}, {"member": "Si(OEt)4", "note": "2p3/2 of surface Cu bonded to 9 Cu, and to O of the species; its sort is unchecked against measurements", "r²SCAN": -0.29, "RPBE": -0.31, "PBEsol": -0.32}], "agreement": {"margin": 0.1, "all methods": {"on_each_member's_sign": {"agree": 3, "disagree": 0}, "on_each_pair's_order": {"agree": 2, "disagree": 0, "too_close_to_tell": 1}}, "RPBE against r²SCAN": {"on_each_member's_sign": {"agree": 3, "disagree": 0}, "on_each_pair's_order": {"agree": 2, "disagree": 0, "too_close_to_tell": 1}, "mean_difference": -0.0133, "mean_absolute_difference_as_percent_of_the_mean_size": 3.4, "mean_absolute_difference_in_changes_between_members_as_percent_of_their_mean_size": 1.1}, "PBEsol against r²SCAN": {"on_each_member's_sign": {"agree": 3, "disagree": 0}, "on_each_pair's_order": {"agree": 2, "disagree": 0, "too_close_to_tell": 1}, "mean_difference": -0.0133, "mean_absolute_difference_as_percent_of_the_mean_size": 5.2, "mean_absolute_difference_in_changes_between_members_as_percent_of_their_mean_size": 4.6}}}, {"quantity": "O 1s binding energy from the Fermi level, in eV", "methods_and_checks": ["Plane-wave PAW DFT in VASP 6.6.1, as the difference of total energies with and without a core hole, corrected on a surface for the hole's periodic images. Each functional takes the same structure, which r²SCAN+rVV10 in our DFT code relaxed, mostly from a learned potential's proposal. Each element's binding energies are tied to one measured line, so the functionals' agreement on their size shows little, and it's their changes between members that test them. The runs have a frozen core, and on our test molecules r²SCAN's 2p shifts of Al, Si, P and S were on average 6 to 7% larger than all-electron PySCF's, by up to 0.6 eV, and some metals' were off by as large a share or more. A small shift whose initial- and final-state parts nearly cancel can be off by a larger one. A member with unlike atoms of an element gives the sort that its note names. Unless the quantity names an element, that atom can be of another element from one member to the next, as the one that binds comes first. Outside metals each face has its own zero, its vacuum level, so a change of binding energy between faces includes that of their potentials, and spectra wouldn't show it as it stands. Members can differ in their site and coverage, and their own records have the known errors."], "members": [{"member": "Si(OMe)4", "note": "1s of O in Si(OMe)4, bonded to C and Si, and to Cu of the surface; its sort is unchecked against measurements", "r²SCAN": 532.97, "RPBE": 532.91, "PBEsol": 532.92}, {"member": "Si(OEt)4", "note": "1s of O in Si(OEt)4, bonded to C and Si, and to Cu of the surface; its sort is unchecked against measurements", "r²SCAN": 532.69, "RPBE": 532.63, "PBEsol": 532.66}], "agreement": {"margin": 0.1, "all methods": {"on_each_member's_sign": {"agree": 2, "disagree": 0}, "on_each_pair's_order": {"agree": 1, "disagree": 0}}, "RPBE against r²SCAN": {"on_each_member's_sign": {"agree": 2, "disagree": 0}, "on_each_pair's_order": {"agree": 1, "disagree": 0}, "mean_difference": -0.06, "mean_absolute_difference_as_percent_of_the_mean_size": 0.0, "mean_absolute_difference_in_changes_between_members_as_percent_of_their_mean_size": 0.0}, "PBEsol against r²SCAN": {"on_each_member's_sign": {"agree": 2, "disagree": 0}, "on_each_pair's_order": {"agree": 1, "disagree": 0}, "mean_difference": -0.04, "mean_absolute_difference_as_percent_of_the_mean_size": 0.0, "mean_absolute_difference_in_changes_between_members_as_percent_of_their_mean_size": 7.1}}}, {"quantity": "C 1s binding energy from the Fermi level, in eV", "methods_and_checks": ["Plane-wave PAW DFT in VASP 6.6.1, as the difference of total energies with and without a core hole, corrected on a surface for the hole's periodic images. Each functional takes the same structure, which r²SCAN+rVV10 in our DFT code relaxed, mostly from a learned potential's proposal. Each element's binding energies are tied to one measured line, so the functionals' agreement on their size shows little, and it's their changes between members that test them. The runs have a frozen core, and on our test molecules r²SCAN's 2p shifts of Al, Si, P and S were on average 6 to 7% larger than all-electron PySCF's, by up to 0.6 eV, and some metals' were off by as large a share or more. A small shift whose initial- and final-state parts nearly cancel can be off by a larger one. A member with unlike atoms of an element gives the sort that its note names. Unless the quantity names an element, that atom can be of another element from one member to the next, as the one that binds comes first. Outside metals each face has its own zero, its vacuum level, so a change of binding energy between faces includes that of their potentials, and spectra wouldn't show it as it stands. Members can differ in their site and coverage, and their own records have the known errors."], "members": [{"member": "Si(OMe)4", "note": "1s of C in Si(OMe)4, bonded to 3 H and O; its own record has a doubt; its sort is unchecked against measurements. With a hole in every cell the work function is under 2 eV, so the species probably draws too many electrons.", "r²SCAN": 286.99, "RPBE": 286.95, "PBEsol": 286.79}, {"member": "Si(OEt)4", "note": "1s of C in Si(OEt)4, bonded to 2 H, O and C; its sort is unchecked against measurements", "r²SCAN": 286.71, "RPBE": 286.65, "PBEsol": 286.55}], "agreement": {"margin": 0.1, "all methods": {"on_each_member's_sign": {"agree": 2, "disagree": 0}, "on_each_pair's_order": {"agree": 1, "disagree": 0}}, "RPBE against r²SCAN": {"on_each_member's_sign": {"agree": 2, "disagree": 0}, "on_each_pair's_order": {"agree": 1, "disagree": 0}, "mean_difference": -0.05, "mean_absolute_difference_as_percent_of_the_mean_size": 0.0, "mean_absolute_difference_in_changes_between_members_as_percent_of_their_mean_size": 7.1}, "PBEsol against r²SCAN": {"on_each_member's_sign": {"agree": 2, "disagree": 0}, "on_each_pair's_order": {"agree": 1, "disagree": 0}, "mean_difference": -0.18, "mean_absolute_difference_as_percent_of_the_mean_size": 0.1, "mean_absolute_difference_in_changes_between_members_as_percent_of_their_mean_size": 14.3}}}]}